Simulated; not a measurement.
{"formula": "HfVZn4", "space_group": "F-43m", "property": "plasma frequency and Fermi velocity", "method": {"name": "r²SCAN", "program": "The DFT code and BoltzTraP2 26.3.1", "known_error": "In our tests on 28 metals, its plasma frequencies missed the measured ones by 13% in the median and were mostly too high, most of all in the magnets Fe and FeSn, at 1.7 and 2.6 times the measured."}, "notes": ["BoltzTraP2 interpolated the bands from 3276 irreducible k-points. The sums over the Fermi surface are at 300 K, without spin–orbit coupling. The plasma frequency is Drude's, unscreened. All electrons are taken to have one mean free path λ, which isn't calculated. Correlations that make electrons heavier are left out.", "These are the figures of the magnetic order that is given, and can change much with that order.", "The remaining notes are on the crystal's structure and ground state.", "r²SCAN can give a metal moments that are too large, or that the real one lacks, and can choose the wrong order."], "structure": {"cell": {"a": 7.124}, "sites": [["Hf", "4a", 0, 0, 0], ["V", "4c", 0.25, 0.25, 0.25], ["Zn", "16e", 0.6249, 0.6249, 0.6249]], "relaxed_in": "r²SCAN", "starting_structure": "a calculated one from the Alexandria database"}, "values": {"plasma_frequency_eV": 2.76, "rms_fermi_velocity_1e5_m_per_s": 3.52, "resistivity_times_mean_free_path_1e-16_ohm_m2": 24.6, "spin_polarisation_of_current_percent": -60}, "ground_state": {"method": "r²SCAN", "program": "dft", "energy_above_hull_meV_per_atom": 0, "magnetic_order": "ferromagnetic"}, "notes_on_the_results": {"notes": ["The mean plasma frequency is 1.24 eV for the majority spin and 2.46 eV for the minority spin, which add in squares. In these sums the two spins have 0.11 and 0.24 states per eV and atom, with root-mean-square velocities of 2.80 and 3.82 × 10⁵ m/s. With one relaxation time, the current's spin polarisation is 60%, in favour of the minority spin."]}, "run_times": {"this_property": ["r²SCAN single point with band energies, 2 runs (6 atoms, 1,024 k-points, spin-polarised): 25 s (bands at 84 k-points) and 27 s (bands at 35 k-points) on 4 vCPUs (AMD EPYC).", "r²SCAN single point with band energies, 11 runs (6 atoms, 1,024 k-points, spin-polarised): from 16 s (bands at 195 k-points) to 45 s (bands at 1,240 k-points) on 16 vCPUs (AMD EPYC), summing to 5.2 min.", "BoltzTraP2, band interpolation and Boltzmann transport, 5 runs (6 atoms, 6 bands): from 6 s (195 irreducible k-points) to 24 s (1,240 irreducible k-points) on 4 vCPUs (Intel Xeon), summing to 56 s.", "BoltzTraP2, band interpolation and Boltzmann transport (6 atoms, 6 bands, 3,276 irreducible k-points): 1.8 min on 32 vCPUs (Intel Xeon).", "Together these used 2.5 vCPU-hours."]}}